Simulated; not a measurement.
{"formula": "Ca2TiSnSi2O10", "space_group": "P-1", "property": "point defect", "of": {"defect": "F on O's site", "site": ["O", "2i", 0.2682, 0.3871, 0.5994]}, "method": {"name": "HSE06 supercell at one k-point, with the atoms held where r²SCAN left them after a search in PBEsol, and corrected for its size", "program": "VASP 6.6.1, with our DFT code for the band gap and the permittivities, and pydefect 0.10.1 for the correction"}, "notes": ["Only the nearest neighbours are listed, so longer bonds may be left out.", "In such a compound of Ti, HSE06's gap may be too wide as well as too narrow, and the levels' depths err with it.", "The remaining notes are on the crystal's structure and ground state.", "In a wide-gap oxide of Ti, V, Nb, Ta, Mo or W, the gap in r²SCAN is typically 0 to 15% below the measured edge of absorption, by our tests."], "structure": {"cell": {"a": 5.462, "b": 5.534, "c": 7.132, "alpha": 104.47, "beta": 103.35, "gamma": 106.02}, "sites": [["Ca", "2i", 0.3334, 0.6666, 0.2245], ["Ti", "1a", 0, 0, 0], ["Sn", "1b", 0, 0, 0.5], ["Si", "2i", 0.3211, 0.6837, 0.7513], ["O", "2i", 0.0799, 0.9243, 0.2405], ["O", "2i", 0.1001, 0.6843, 0.8735], ["O", "2i", 0.2682, 0.3871, 0.5994], ["O", "2i", 0.3222, 0.8879, 0.6206], ["O", "2i", 0.386, 0.2418, 0.0783]], "relaxed_in": "r²SCAN", "starting_structure": "a calculated one from the Materials Project"}, "values": {"host_band_gap_eV": 5.05, "stable_charges": [1, 0], "further_charges_may_be_stable": true, "transition_levels": [{"charges": "+1/0", "above_valence_band_eV": 4.14, "below_conduction_band_eV": 0.91}]}, "ground_state": {"method": "r²SCAN", "program": "our DFT code", "energy_above_hull_meV_per_atom": 1, "magnetic_order": "none"}, "notes_on_the_results": {"notes": ["Charges from +1 to −1 were calculated, in a supercell of 80 atoms whose images lie 10.1 Å apart. There, at one mean-value k-point, away from Γ, VASP relaxed 13 defect structures with PBEsol, and then, with r²SCAN, the best at each charge that the defect held. A relaxation stops, often at its first step in the second functional, once it is predicted to gain under 4 meV more in the first or 8 meV in the second, and that gain is counted. One that runs out of steps may have up to 50 meV left. The size correction (after Kumagai and Oba) uses a static permittivity of 11 to 21 by axis. Of three sites it is on the one that is lowest at a charge of +1, by 0.02 and 0.17 eV in PBEsol. Its other charges were started only there, and on another site its levels may differ. Of the five sites that O has, only three were calculated.", "VASP then ran HSE06 on two of the defect's structures and on the perfect cell, with the atoms held. Those are the states that were stable in r²SCAN or might become so, and the hybrid hasn't tested any other charge. The valence-band top is the perfect cell's highest level, moved by r²SCAN's step from its k-point to the true top, and the gap of 5.0 eV is HSE06's by our DFT code. These values leave out spin–orbit coupling, which hardly changes the ground state's gap.", "As the Fermi level rises through the gap, the defect's charge goes from +1 to 0. (+1/0) lies 4.14 eV above the valence-band top and 0.91 eV below the conduction-band bottom. No negative state was found to be stable in the gap (but no starting structure put a second electron into the first one's distortion).", "Counting from the valence-band top, the study from r²SCAN's energies, in the same gap, has (+1/0) at 3.90 eV. That study's energy at a charge of 0 isn't plain r²SCAN's, whose self-interaction tends to spread a carrier. The trapped electron's energy is taken from its orbital, as calculated in the same structure without that carrier.", "At a charge of +1, it has 1 Si at 1.71 Å, 1 Sn at 2.34 Å and 1 Ca at 2.53 Å, where O had 1 Si at 1.63 Å, 1 Sn at 2.07 Å and 1 Ca at 2.38 Å. At a charge of 0, with one unpaired electron and 94% of the atoms' spin on one Ti, it has 1 Si at 1.70 Å, 1 Sn at 2.32 Å and 1 Ca at 2.57 Å, where O had 1 Si at 1.63 Å, 1 Sn at 2.07 Å and 1 Ca at 2.38 Å.", "With self-interaction taken out, the study in r²SCAN traps an electron 1.14 eV from the conduction-band bottom, at a charge of 0. Methods can differ by half an eV or more on such a carrier, even on one structure."], "on_the_method": {"known_error": "Twenty donors' levels were 0.13 eV from measured ones on average, but the eight deeper than 0.1 eV were 0.3 off and the worst 1.2."}}, "run_times": {"this_property": ["Our DFT code, r²SCAN single point (16 atoms, 60 k-points): 14 s on 4 vCPUs (Intel Xeon).", "Our DFT code, HSE06 single point with band energies (16 atoms, 36 k-points, bands at 6 k-points): 74 s on 16 vCPUs (AMD EPYC).", "Our DFT code, r²SCAN single point with band energies (16 atoms, 120 k-points, bands at 4 k-points): 10 s on 16 vCPUs (AMD EPYC).", "Our DFT code, r²SCAN DFPT Γ-point phonons, permittivity and Born charges with their ground state (16 atoms, 60 k-points, further k-points of its own for the field's response): 32 s on 16 vCPUs (AMD EPYC).", "pydefect, finite-size charge corrections, 19 runs: 2 to 3 s each on 4 vCPUs (AMD EPYC), summing to 49 s.", "Its runs, timed or not, include those on the perfect crystal, and the semilocal search for the defect's structures."]}}